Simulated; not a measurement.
{"formula": "Rb2HoGaI6", "space_group": "R-3", "property": "effective masses", "method": {"name": "r²SCAN+rVV10 without spin–orbit coupling or phonons, as the bare bands' conductivity masses, averaged over each edge's carriers at 300 K", "program": "Our DFT code and BoltzTraP2 26.3.1", "known_error": "We have no test with 4f electrons in the core, and in our tests against HSE06 with spin–orbit coupling, r²SCAN's mean masses were 8% off for the electrons of 12 semiconductors and 13% off for the holes of nine, which were mostly too light."}, "notes": ["A carrier's mass is the harmonic mean over directions.", "The distance to the next band is the least at one k-point, among the states within 0.1 eV of the edge.", "Spin–orbit coupling on its heavy atoms can change the masses markedly.", "Real 4f levels, which are left out, can lie within the gap, and then take the place of a band edge.", "Coordinates of k are in the reciprocal axes of the conventional cell.", "The remaining notes are on the crystal's structure and ground state.", "Ho is calculated as trivalent, with its 4f electrons held in the core, so their moment and levels are left out. Its PAW file is pslibrary's, regenerated with an added f projector that was set by agreement with VASP.", "The gap in r²SCAN+rVV10 is usually too narrow, but the 4f levels that are left out, above all Pr's and Tb's, can really lie inside a wide gap, and make the real one narrower still.", "With spin–orbit coupling a gap in r²SCAN+rVV10 is usually too narrow, so it needn't be nearer the real one than the gap without.", "The ground state's values with spin–orbit coupling are our DFT code's without it, plus the changes that VASP finds in r²SCAN, since our DFT code can't add it with our PAW files that hold 4f electrons in the core."], "caution": "The crystal's structure or ground state is in some doubt; see the notes after the results.", "structure": {"cell": {"a": 8.704, "c": 19.819}, "sites": [["Rb", "6c", 0, 0, 0.249], ["Ho", "3a", 0, 0, 0], ["Ga", "3b", 0, 0, 0.5], ["I", "18f", 0.0194, 0.4271, 0.752]], "relaxed_in": "r²SCAN+rVV10", "starting_structure": "a calculated one from the Alexandria database"}, "values": {"electron_mass_mₑ": 0.61, "electron_masses_by_direction_mₑ": {"in the ab plane": 0.59, "along c": 0.65}, "electron_density_of_states_mass_mₑ": 1.6, "effective_density_of_conduction_states_at_300_K_per_cm3": 5.1e+19, "conduction_bottom_at": "zone-boundary point k = (0.5, 0, 0.5)", "distance_to_the_next_conduction_band_eV": 0.23, "hole_mass_mₑ": 1.2, "hole_masses_by_direction_mₑ": {"in the ab plane": 1.2, "along c": 1.3}, "hole_density_of_states_mass_mₑ": 2.9, "effective_density_of_valence_states_at_300_K_per_cm3": 1.2e+20, "valence_top_at": "zone-boundary point k = (0.5, 0, 0.5)", "distance_to_the_next_valence_band_eV": 0.64}, "ground_state": {"method": "r²SCAN+rVV10", "program": "our DFT code", "energy_above_hull_meV_per_atom": 57, "magnetic_order_without_4f_moments": "none"}, "notes_on_the_results": {"notes": ["The remaining notes are on the crystal's structure and ground state.", "The crystal's relaxation moved far from the starting structure.", "The crystal's relaxation began in space group R3 with 10 atoms in the primitive cell, and ended within 0.03 Å of the higher symmetry of space group R-3.", "The ground state's band edges weren't searched for again with spin–orbit coupling, so its gap with that may be too wide."]}, "run_times": {"this_property": ["Our DFT code, r²SCAN+rVV10 single point with band energies (10 atoms, 3×3×3 k-mesh, bands at 23 k-points): 11 s on 4 vCPUs (AMD EPYC).", "Our DFT code, r²SCAN+rVV10 single point with band energies, 5 runs (10 atoms, 3×3×3 k-mesh): from 21 s (bands at 260 k-points) to 77 s (bands at 177 k-points) on 16 vCPUs, summing to 4.3 min.", "BoltzTraP2, band interpolation and Boltzmann transport (10 atoms, 4 bands, 702 irreducible k-points): 18 s on 4 vCPUs (AMD EPYC).", "Together these used 70 vCPU-minutes."]}}